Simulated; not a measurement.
{"formula": "InBr3", "space_group": "C2/m", "property": "lattice thermal conductivity", "of": {"temperature_K": 300}, "method": {"name": "the phonons' Boltzmann equation with three-phonon, four-phonon and isotope scattering, and wave-like tunnelling between branches, on forces from r²SCAN+rVV10", "program": "The DFT code, phono3py 4.13 and FourPhonon 1.3, with our own scripts for the force constants", "known_error": "In our test of r²SCAN+rVV10 near 300 K on 14 crystals of layers or chains, and none of molecules, it was typically a factor of 1.4 from the measured value, and mostly too high."}, "notes": ["The conductivity is a mean over directions, for the perfect lattice as it is at 0 K, whether or not that survives to this temperature.", "The force constants were fitted to the forces in 178 randomly displaced supercells, with Born charges found by perturbation theory with r²SCAN.", "Across weak bonds the value is the least sure: in three layered crystals, other random supercells moved it by 11 to 24%, and the ratio of the best direction to the worst by up to 37%.", "The strongest bonds set the cubic forces' share, which says little of a loosely held atom.", "The carriers' medians are weighted by the heat that each mode carries, and that of the free path needn't be the product of the other two. These medians follow whichever modes still carry the heat, so more scattering can raise them.", "The carriers' speed along a direction is only its part that way, and the figures that name no direction are of the mean.", "Branches are counted from the lowest at each wavevector.", "The phonons' mesh has 1,210 wavevectors, and a listed mode's share of the heat is that of all its equivalent wavevectors together. The modes nearest Γ also stand for the longer waves that the mesh misses, so their shares, and those of the lowest frequencies, depend on the mesh.", "Tunnelling between branches is in the conductivity, and is left out of the shares of the heat and of the medians.", "An element's sites are numbered in the order in which the structure lists them.", "Wavevectors q are in the reciprocal axes of the conventional cell.", "The remaining notes are on the crystal's structure and ground state.", "The gap of a halide in r²SCAN+rVV10 is typically 25 to 35% too narrow, by our tests."], "values": {"conductivity_W_per_m_K": 1.5, "conductivity_by_axis_W_per_m_K": {"a": 2.0, "b": 1.9, "c": 0.77}, "principal_conductivities_W_per_m_K": [0.59, 1.9, 2.0], "isotopically_pure_conductivity_W_per_m_K": 1.5, "conductivity_in_100_nm_grains_W_per_m_K": 1.2, "conductivity_by_axis_within_one_100_nm_grain_W_per_m_K": {"a": 1.6, "b": 1.5, "c": 0.58}, "frequency_below_which_heat_is_carried_in_100_nm_grains_cm-1": {"50%": 34, "90%": 84}, "percent_of_heat_by_the_lowest_three_branches_in_100_nm_grains": 71, "lattice_thermal_diffusivity_mm2_per_s": 1.1, "isochoric_heat_capacity_MJ_per_m3_K": 1.3, "heat_carriers": {"median_free_path_nm": 19, "median_speed_km_per_s": 1.4, "median_lifetime_ps": 12, "percent_of_heat_capacity_that_carries_half_the_heat": 2.0}, "heat_carriers_along_the_best_direction": {"median_speed_km_per_s": 1.2, "median_lifetime_ps": 11, "percent_of_heat_capacity_that_carries_half_the_heat": 1.4}, "heat_carriers_along_the_worst_direction": {"median_speed_km_per_s": 0.97, "median_lifetime_ps": 19, "percent_of_heat_capacity_that_carries_half_the_heat": 0.44}, "frequency_below_which_heat_is_carried_cm-1": {"50%": 30, "90%": 78}, "percent_of_heat_by_frequency_cm-1": {"0 to 20": 29, "20 to 40": 40, "40 to 60": 16, "60 to 80": 7, "80 to 100": 4, "100 to 120": 1, "over 120": 4}, "percent_of_heat_by_branch": {"1": 20, "2": 25, "3": 32, "4": 6, "5": 1, "6": 2, "7 to 24": 15}, "modes_that_carry_the_most_heat": [{"branch": 3, "at": "q = (0, 1/5, 0)", "equivalent_wavevectors": 2, "frequency_cm-1": 16, "speed_km_per_s": 2.8, "lifetime_ps": 55, "percent_of_heat": 2.0}, {"branch": 3, "at": "q = (1/11, 0, 0)", "equivalent_wavevectors": 2, "frequency_cm-1": 13, "speed_km_per_s": 2.8, "lifetime_ps": 71, "percent_of_heat": 1.9}, {"branch": 3, "at": "q = (1/11, 0, −1/11)", "equivalent_wavevectors": 2, "frequency_cm-1": 14, "speed_km_per_s": 2.6, "lifetime_ps": 71, "percent_of_heat": 1.7}, {"branch": 3, "at": "q = (1/11, 1/5, 0)", "equivalent_wavevectors": 4, "frequency_cm-1": 21, "speed_km_per_s": 2.7, "lifetime_ps": 32, "percent_of_heat": 1.6}, {"branch": 3, "at": "q = (0, 1/5, 1/11)", "equivalent_wavevectors": 4, "frequency_cm-1": 18, "speed_km_per_s": 2.6, "lifetime_ps": 31, "percent_of_heat": 1.5}, {"branch": 3, "at": "q = (1/11, 1/5, −1/11)", "equivalent_wavevectors": 4, "frequency_cm-1": 22, "speed_km_per_s": 2.7, "lifetime_ps": 27, "percent_of_heat": 1.3}, {"branch": 2, "at": "q = (1/11, 0, 0)", "equivalent_wavevectors": 2, "frequency_cm-1": 7, "speed_km_per_s": 1.6, "lifetime_ps": 150, "percent_of_heat": 1.2}, {"branch": 3, "at": "q = (0, 0, 1/11)", "equivalent_wavevectors": 2, "frequency_cm-1": 11, "speed_km_per_s": 2.2, "lifetime_ps": 66, "percent_of_heat": 1.1}], "heat_capacity_weighted_anharmonic_linewidth_percent_of_frequency": 2.9, "cubic_forces_at_classical_thermal_displacements_percent_of_harmonic": 20, "four_phonon_percent_of_heat_carrying_phonons_scattering": 11, "tunnelling_percent_of_conductivity": 7}, "structure": {"cell": {"a": 6.729, "b": 11.648, "c": 6.683, "beta": 109.16}, "sites": [["In", "4g", 0, 0.1665, 0], ["Br", "4i", 0.2321, 0, 0.2477], ["Br", "8j", 0.2474, 0.173, 0.7556]], "relaxed_in": "r²SCAN+rVV10", "starting_structure": "a measured one from the Crystallography Open Database"}, "ground_state": {"method": "r²SCAN+rVV10", "program": "dft", "energy_above_hull_meV_per_atom": 0, "magnetic_order": "none"}, "notes_on_the_results": {"notes": ["The direction of the lowest principal value lies 1° from the normal to a and b.", "The conductivity would be 13% higher without four-phonon scattering, and 4% lower in the relaxation-time approximation.", "Our own correction for the longest sound waves, which phono3py's mesh samples poorly, gives 8% of the conductivity.", "The grains' walls are taken to scatter every phonon. The conductivity in grains includes 0.11 W/(m K) of tunnelling, which was calculated again with the walls' scattering added to the modes' widths. The values by axis within one grain include tunnelling.", "Tunnelling isn't calculated again for the mean values without four-phonon scattering and with one isotope of each element, but is held at 0.11 W/(m K).", "By the fitted force constants, the lowest optical mode at Γ is 55 cm⁻¹, with 94% of its kinetic energy on Br (91% on Br2); and the lowest mode of the waves that double the cell, at q = (0, 0, 1/2), is 18 cm⁻¹, moving the atoms mostly along b, with 66% of its kinetic energy on Br (44% on Br2 and 22% on Br1) and 34% on In. Under 40 cm⁻¹ the fit can be off by tens of cm⁻¹, and can hide a weak instability. A mode can be low because its atoms are heavy, so these shares needn't show which atom is held most loosely.", "A separate calculation of its harmonic spectrum, by frozen waves, found no imaginary mode at its own wavevectors."]}, "run_times": {"this_property": ["Drawing of randomly displaced supercells: 2 s on 4 vCPUs (AMD EPYC).", "r²SCAN+rVV10 single point, 64 runs: from 5 s (40 atoms, 4 k-points) to 12 s (40 atoms, 9 k-points) on 16 vCPUs (AMD EPYC), summing to 8.4 min.", "r²SCAN+rVV10 single point, 118 runs: from 8 s (24 atoms, 4 k-points) to 25 s (32 atoms, 4 k-points) on 4 vCPUs (AMD EPYC), summing to 27 min.", "r²SCAN DFPT permittivity and Born charges with their ground state (8 atoms, 36 k-points, further k-points of its own for the field's response): 9 s on 16 vCPUs (AMD EPYC).", "phono3py and FourPhonon, phonon Boltzmann transport with three-phonon scattering and randomly sampled four-phonon processes, after a fit of force constants to given forces (8 atoms, 1,210 three-phonon q-points): 6.4 min on 16 vCPUs (Intel Xeon).", "Together these used 5.8 vCPU-hours."]}}